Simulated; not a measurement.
{"property": "adsorption energy beyond DFT", "adsorbate": "N", "adsorbate_name": "nitrogen atom", "adsorbate_formula": "N", "surface": "Ru(0001), with a quarter layer of O in hcp hollows (2×2)", "series": ["Adsorption of single atoms on Ru(0001), with a quarter layer of O in hcp hollows (2×2), changing the element", "Adsorption of NHx on Ru(0001), with a quarter layer of O in hcp hollows (2×2), changing the number of H", "Adsorption of N on metals with adsorbed O, changing the metal, with its usual cover of O", "Adsorption of N on the metals, nitrides and oxides that meet in selective deposition, changing the surface", "Adsorption of N on Ru(0001), changing how the surface is ended"], "definition": "The energy of the slab with one adsorbate, less those of the relaxed clean slab and the free adsorbate, so that a negative one means binding. It has no zero-point, thermal or spin–orbit term.", "slab": "The slab was cut from the bulk crystal, with 4 atomic layers. The lowest 2 are held at the bulk's places. Its cell has 64 Ru and 4 O, and one adsorbate on one side, which is 0.99 per nm².", "structures": "A value beyond DFT is from single points on r²SCAN+rVV10's lattice and structures, and not at its own minimum. The structure with the adsorbate is the lowest found in which it stays whole, from poses that learned potentials proposed. It is bonded to 3 Ru of the surface, in a hollow with an atom of the next layer beneath it.", "methods": {"RPA": "Exact exchange and the RPA's correlation on PBEsol's orbitals, with PAW, cutoffs of 570 eV for the orbitals and 200 eV for the response, and the DFT code's own corrections for that cutoff and for the mesh. It takes the whole slab, without spin, in a cell 20 Å high, with a shifted 2×2 mesh, and the free adsorbate in a box, spin-polarised, with 3 unpaired electrons. The slab has Fermi–Dirac smearing of 0.1 eV.", "the functionals": "Plane-wave PAW DFT, with a dipole correction and Gaussian smearing of 0.2 eV, extrapolated to none. r²SCAN+rVV10 relaxed the slabs at a cutoff of 570 eV with a shifted 2×2 mesh, and their energies are single points with a shifted 3×3 mesh. rev-vdW-DF2, vdW-DF2 and RPBE each relaxed the lowest structure and its references again, with no search of its own (so a looser form may be lower in it) and with the slab scaled to its own lattice, at 510 eV (570 for vdW-DF2). The free adsorbate is in a box, at Γ with 0.01 eV of smearing. The DFT code's cutoffs are the middle of a smooth edge, and its single points have its search for lower electronic states. The slab's runs have no spin, and that with the adsorbate was tested for a magnetic state."}, "known_errors": {"beyond DFT": "This sort of face and adsorbate is unchecked against measurements. Against 14 measured energies of H, O, I, CH₃, CO and NO on late transition metals, RPA erred by 0.12 eV (6%) on average, which met our marks; r²SCAN+rVV10 erred by 0.54 eV (27%) in the same cases. In tests of convergence alone, a finer mesh or a higher response cutoff moved the RPA by 0.01 eV (1%) on average.", "the functionals": "This sort of face wasn't checked against measurements. On others r²SCAN+rVV10 mostly bound small adsorbates too strongly, with mean errors of 23% for atoms, radicals and CO on bare metals, 31% for other molecules there and 41% on bare conducting compounds. Against the RPA on its own structures, on Cu, Ru, Mo and TiN, r²SCAN+rVV10 bound molecules more strongly by 0.42 eV on average (44%, in 38 cases), and atoms and radicals by 0.45 eV (12%, in 17). rev-vdW-DF2 did so by 21% and 13%. In 70 random cases, two searches that were at least as thorough as this one differed by over 0.05 eV in five (by up to 1.2 eV, or about 50%), and in a sixth only one of them found a minimum with the molecule whole. So a lower structure is missed in a few per cent or more. In 25 cases, 1.3 to 2 times the area moved the energy by 0.02 eV on average (1%), and 0.19 at most. On ten metallic faces two more held layers moved CO's and O's energies by 0.06 eV on average (2%), and by 0.13 at most."}, "adsorption_energy_eV": {"RPA": -4.92, "r²SCAN+rVV10": -5.31, "rev-vdW-DF2": -5.65, "vdW-DF2": -5.07, "RPBE": -5.13}, "agreement": "All the methods agree on the sign.", "structure": {"about": "In Å, from the slab's nearest atom, with z along the outward normal.", "cell_ang": [[10.788, 0.0, 0.0], [-5.394, 9.343, 0.0], [0.0, 0.0, 24.0]], "adsorbate": ["N -1.31 0.75 1.11"], "nearest_atoms_of_the_slab": ["Ru 0.00 0.00 0.00", "Ru -2.78 0.04 0.06", "Ru -1.42 2.39 0.07", "O -2.74 -1.67 1.18", "O 0.08 3.21 1.18", "Ru -1.41 0.81 -2.12", "Ru -4.03 2.33 -0.01", "Ru 1.43 2.33 0.01", "Ru -1.31 -2.40 0.01", "Ru 1.34 0.81 -2.08"]}, "run_times": ["the RPA on PBEsol's orbitals, in the DFT code (69 atoms): 138 s on one H100.", "the RPA on PBEsol's orbitals, in the DFT code (68 atoms): 128 s on one H200.", "the RPA on PBEsol's orbitals, for the free adsorbate, in the DFT code (1 atoms): 12 s on one H200."]}